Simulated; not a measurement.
{"formula": "Ag3VSe3S", "space_group": "R3m", "property": "quasiparticle band gap", "method": {"name": "G₀W₀ from r²SCAN with the DFT code's correction for the incomplete basis, without phonons or spin–orbit coupling, but for the values that name the coupling", "program": "The DFT code, with the basis correction from", "known_error": "In our tests on 28 compounds of Ti, V or Cr, G₀W₀ from r²SCAN with the basis correction and the self-energy's diagonal alone missed 9 measured band gaps by 0.3 eV on average (by 6% in the median) and by 0.9 at worst, and was too wide in 7 and too narrow in 2. It lay from 0.27 eV below to 2.61 eV above the 19 measured optical gaps, which excitons can lower, and differed from them by 32% in the median. Spin–orbit coupling was included in 24 of those tests."}, "notes": ["For the gap with spin–orbit coupling, each band edge is moved as the coupling moves it in r²SCAN.", "Coordinates of k are in the reciprocal axes of the conventional cell."], "values": {"band_gap_eV": 1.48, "gap_type": "indirect", "valence_top_at": "zone-boundary point k = (0, 0, 1.5)", "conduction_bottom_at": "Γ", "least_direct_gap_eV": 1.75, "least_direct_gap_at": "zone-boundary point k = (0, 0.5, 1)", "numerical_error_eV": 0.25, "quasiparticle_weight_at_valence_top": 0.74, "quasiparticle_weight_at_conduction_bottom": 0.65, "gap_between_the_same_states_in_r²SCAN_eV": 0.77, "gap_between_the_same_states_with_bare_exchange_eV": 10.3, "band_gap_with_spin_orbit_eV": 1.47, "least_direct_gap_with_spin_orbit_eV": 1.75}, "structure": {"cell": {"a": 8.378, "c": 10.852}, "sites": [["Ag", "9b", 0.1674, 0.8326, 0], ["V", "3a", 0, 0, 0.1655], ["Se", "9b", 0.1562, 0.8438, 0.2374], ["S", "3a", 0, 0, 0.9614]], "relaxed_in": "r²SCAN+rVV10", "starting_structure": "a calculated one from the Open Quantum Materials Database"}, "ground_state": {"method": "r²SCAN+rVV10", "program": "dft", "energy_above_hull_meV_per_atom": 92, "band_gap_eV": 0.76, "magnetic_order": "none"}, "notes_on_the_results": {"notes": ["G₀W₀ starts from r²SCAN without rVV10, whose gap on this structure is 0.77 eV.", "On 64 k-points, with the screening and the empty bands cut off at 100 eV, G₀W₀'s gap is an unconverged 1.82 eV between the final edge states. Extrapolating the mesh, from 32 and 64 points, changes that by 0.00 eV. The DFT code's own correction for the incomplete basis, taken from two further runs on that finer mesh, one without it and one with it and with the program's own choice of bands and screening cutoff, changes it by −0.34 eV. The numerical error is about ±0.25 eV, mostly from the basis. The basis's share of that error isn't measured for this crystal, but is taken as 40% of the correction, and at least 0.25 eV.", "The compact d levels of Ag and V converge very slowly with the basis in GW, so where they form a band edge, the gap rests on the DFT code's correction for that basis, and may be off by a few tenths of an eV. Its accuracy isn't established for V, where the error may be larger.", "Spin–orbit coupling changes r²SCAN's gap by under 0.02 eV.", "As is usual, this G₀W₀ takes only the self-energy's diagonal, and linearises the quasiparticle equation. The weights Z are from the runs without the basis correction.", "The DFT code gives the quasiparticle levels and their correction for the basis, and our own scripts extrapolate them in k-points and interpolate them onto a denser mesh of k-points."]}, "run_times": {"this_property": ["G₀W₀@r²SCAN quasiparticle energies with their ground state (8 atoms, 32 k-points, 561 bands, 100 eV screening cutoff): 1.7 min on 4 vCPUs (Intel Xeon).", "G₀W₀@r²SCAN quasiparticle energies with their ground state (8 atoms, 4×4×4 k-mesh, 561 bands, 100 eV screening cutoff): 45 s on 16 vCPUs (Intel Xeon).", "r²SCAN+rVV10 single point with band energies, 2 runs (8 atoms, 108 k-points): 18 s (bands at 9 k-points) and 18 s (bands at 1 k-point) on 4 vCPUs (Intel Xeon).", "G₀W₀@r²SCAN quasiparticle energies without the basis correction, with their ground state (8 atoms, 4×4×4 k-mesh, 561 bands, 100 eV screening cutoff): 6.6 min on 4 vCPUs (Intel Xeon).", "G₀W₀@r²SCAN quasiparticle energies with the basis correction, with their ground state (8 atoms, 4×4×4 k-mesh, 357 bands, 100 eV screening cutoff): 5.5 min on 4 vCPUs (Intel Xeon).", "r²SCAN single point, 2 runs (8 atoms): 10 s (54 k-points) and 15 s (196 k-points) on 4 vCPUs (AMD EPYC).", "r²SCAN single point with band energies, 3 runs (8 atoms, 108 k-points): from 9 s (bands at 8 k-points) to 44 s (bands at 26 k-points) on 4 vCPUs, summing to 85 s.", "r²SCAN+SOC single point with band energies (8 atoms, 80 k-points, with a search for the band edges over many further k-points): 22 s on 16 vCPUs (Intel Xeon).", "r²SCAN single point with band energies (8 atoms, 108 k-points, bands at 1 k-point): 18 s on 4 vCPUs (Intel Xeon).", "Together these used 84 vCPU-minutes."]}}